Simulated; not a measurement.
{"formula": "La2HfN2Te2", "space_group": "I4/mmm", "property": "band gap", "method": {"name": "HSE06, without phonons or spin–orbit coupling, but for the values that name the coupling", "program": "dft", "known_error": "In our tests on 150 semiconductors to which it gave 1 to 4 eV, HSE06 missed the measured gap by 0.3 eV on average, and was up to about 1 eV too narrow in ionic ones."}, "notes": ["The change that spin–orbit coupling makes to the gap is from HSE06 made self-consistent with it.", "In our tests on 16 gaps under 4 eV, HSE06 with the coupling was 0.2 eV narrower than measured on average, and it can be 1 eV narrower in an ionic crystal."], "structure": {"cell": {"a": 4.319, "c": 17.189}, "sites": [["La", "4e", 0, 0, 0.3997], ["Hf", "2a", 0, 0, 0], ["N", "4c", 0, 0.5, 0], ["Te", "4e", 0, 0, 0.1747]], "relaxed_in": "r²SCAN", "starting_structure": "a calculated one from the Alexandria database"}, "values": {"band_gap_eV": 1.24, "gap_type": "direct", "valence_top_at": "Γ", "conduction_bottom_at": "Γ", "least_direct_gap_eV": 1.24, "band_gap_with_spin_orbit_eV": 1.02, "least_direct_gap_with_spin_orbit_eV": 1.02}, "ground_state": {"method": "r²SCAN", "program": "dft", "energy_above_hull_meV_per_atom": 73, "band_gap_eV": 0.93, "band_gap_with_spin_orbit_eV": 0.71, "magnetic_order": "none"}, "run_times": {"this_property": ["HSE06 single point with band energies (7 atoms, 147 k-points, bands at 1 k-point): 30 s on 16 vCPUs (AMD EPYC).", "HSE06 single point (7 atoms, 25 k-points): 10 s on 16 vCPUs (AMD EPYC).", "HSE06+SOC single point (7 atoms, 25 k-points): 34 s on 16 vCPUs (AMD EPYC).", "Together these used 20 vCPU-minutes."]}}